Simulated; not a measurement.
{"material": "Sc₃CoC₄ on diamond(001)", "family": "contacts to diamond", "design": {"semiconductor": "diamond", "face": "(001)", "contact": "Sc3CoC4", "termination": null}, "name": "Sc₃CoC₄ on diamond(001)", "semiconductor": "diamond", "semiconductor_face": "(001)", "contact": "Sc3CoC4", "contact_structure": "relaxed from COD 4109719", "contact_space_group": "Immm", "spin": "none, so any magnetic order is left out", "terminating_element": null, "segregated_element": null, "method": "Periodic cells of alternating semiconductor and contact, each with two interfaces and its own orientation of the contact, which takes the strain. The learned potential PET-MAD chose each cell's endings and arrangement. Our DFT code then relaxed all but the semiconductor's middle in r²SCAN (PAW, 480 eV). A barrier joins r²SCAN's Fermi level to the bulk's HSE06 band edges through the electrostatic potential in that middle, with spin–orbit coupling in the valence edge. It and the interface energy are means of the cell's two interfaces. The interface energy is against the bulk semiconductor and the strained contact, whose strain energy is the learned potential's, at the chemical potentials given, which are in the middle of any range that is left free, and against the pure element for any added atoms. That with no reservoir has each cell at the potentials that favour it least, of those that the two crystals allow. A relaxation has settled once its forces are under 0.12 eV/Å and the next step promises under 0.03 eV, or once they are under 0.35 eV/Å and two steps have gained under 0.03 eV.", "check_against_measurements": {"summary": "This method failed its comparison with measurements on such contacts. Against published hole barriers of 38 contacts on bare or terminated diamond, it was 0.62 eV off (root mean square), and 0.31 eV too high on average. The difference between two contacts or terminations was 0.66 eV off, which ties with the 0.67 eV of predicting none. Compounds and interface energies are unchecked. That comparison came before terminated faces were made to keep their order, and a rerun of most of those cases was no better. The calculated gap is 5.30 eV, against a measured 5.47 (as quoted by Baumann and Nemanich, Journal of Applied Physics 83, 2072, 1998). So these values are this method's, and aren't known to be a real contact's.", "properties": {}}, "notes": ["with one cell, the barrier is that of the arrangement found, and another search could give a different one", "every interface is clean and at 0 K; the search lets the outer 3 to 4 Å of each crystal mix, which for a reactive metal can take up most or all of the contact, as that may be only 11 Å thick", "the search is short and can miss the lowest arrangement, and the barriers have no image lowering or band bending", "the k-mesh is shifted to leave out the zone's centre, so states at a band's very edge aren't sampled; a negative barrier means that the Fermi level lies in the band, and its size is rough", "VASP supplied the band edges' small steps from the k-mesh to the true extrema, and the spin–orbit shift"], "electron_barrier_eV": 3.9, "hole_barrier_eV": 1.39, "hse06_band_gap_eV": 5.3, "interface_energy_J_per_m2": 3.28, "interface_energy_with_no_reservoir_J_per_m2": 4.16, "values_are": "means over the cells", "cells_without_a_result": 0, "barrier_standard_error_eV": 0.14, "barrier_standard_error_is": "from the 0.14 eV by which such a contact's cells usually scatter", "chemical_potentials_against_the_elements_eV": {"C": 0.0, "Sc": -0.81, "Co": -2.44}, "cells": [{"contact_face": "(001)", "contact_strains_percent": [2.5, -2.6], "area_angstrom2": 44.4, "formula": "C161Co6Sc24", "electron_barrier_eV": 3.9, "hole_barrier_eV": 1.39, "interface_energy_J_per_m2": 3.28, "rough_electron_barriers_at_the_semiconductors_upper_and_lower_faces_from_the_field_in_its_middle_eV": [3.79, 4.02], "k_mesh": [6, 4, 1], "largest_force_eV_per_angstrom": 0.195, "relaxation_settled": true, "thickest_mixed_layer_angstrom": 0.0, "contact_atoms": 59, "contact_atoms_over_3.6_angstrom_from_the_semiconductors": 36, "structure_from_the_learned_potential": {"lattice_angstrom": [[2.518, 5.035, 0.0], [-7.553, 2.518, 0.0], [-3.78, -1.261, 32.143]], "species": ["C", "C", "C", "C", "C", "C", "Sc", "Sc", "Sc", "Sc", "Sc", "Sc", "C", "C", "C", "C", "C", "C", "C", "C", "C", "C", "C", "C", "C", "C", "C", "C", "C", "C", "C", "C", "C", "C", "C", "C", "C", "C", "C", "C", "C", "C", "C", "C", "C", "C", "C", "C", "C", "C", "C", "C", "C", "C", "C", "C", "C", "C", "C", "C", "C", "C", "C", "C", "C", "C", "C", "C", "C", "C", "C", "C", "C", "C", "C", "C", "C", "C", "C", "C", "C", "C", "C", "C", "C", "C", "C", "C", "C", "C", "C", "C", "C", "C", "C", "C", "C", "C", "C", "C", "C", "C", "C", "C", "C", "C", "C", "C", "C", "C", "C", "C", "C", "C", "C", "C", "C", "C", "C", "C", "C", "C", "C", "C", "C", "C", "C", "C", "C", "C", "C", "C", "C", "C", "C", "C", "C", "C", "C", "C", "C", "C", "C", "C", "C", "C", "C", "C", "C", "Sc", "Sc", "Sc", "Sc", "Sc", "Sc", "C", "C", "C", "C", "C", "C", "Co", "Co", "Co", "Sc", "Sc", "Sc", "C", "C", "C", "C", "C", "C", "Sc", "Sc", "Sc", "Sc", "Sc", "Sc", "C", "C", "C", "C", "C", "C", "Co", "Co", "Co", "Sc", "Sc", "Sc"], "cartesian_positions_angstrom": [[-1.943, 0.929, -11.19], [-3.093, 6.617, -11.192], [-2.782, 5.172, -11.185], [-2.259, 2.373, -11.182], [-6.164, 4.324, -11.137], [1.124, 3.219, -11.134], [-4.143, 3.482, -10.365], [-0.902, 4.06, -10.361], [2.509, 5.025, -10.175], [-2.323, 1.464, -9.074], [-2.72, 6.081, -9.075], [-6.301, 5.026, -8.858], [1.294, 4.909, -8.087], [-6.345, 2.627, -8.089], [-1.129, 3.007, -7.999], [-3.911, 4.532, -7.992], [-3.839, 2.9, -7.987], [-1.217, 4.636, -7.985], [-5.042, 7.543, -7.228], [0.05, 4.982, -7.175], [-5.106, 2.56, -7.174], [-2.552, 2.62, -7.137], [-2.497, 4.93, -7.132], [-5.004, 4.935, -7.05], [-0.046, 2.6, -7.049], [-2.524, 1.267, -6.303], [-2.52, 6.278, -6.301], [-5.003, 6.253, -6.27], [-0.047, 1.28, -6.274], [0.054, 3.779, -6.177], [-5.107, 3.758, -6.172], [-2.522, 3.773, -6.172], [-3.783, 1.255, -5.384], [-3.766, 6.284, -5.358], [-1.279, 1.259, -5.36], [1.286, 3.775, -5.331], [-6.343, 3.775, -5.327], [-1.248, 3.784, -5.305], [-3.797, 3.753, -5.306], [-3.776, 5.025, -4.448], [1.268, 5.033, -4.454], [-3.779, 2.502, -4.449], [-1.256, 5.039, -4.451], [-6.303, 2.515, -4.454], [-1.258, 2.512, -4.448], [-6.295, 5.035, -4.444], [0.0, 0.0, -3.561], [0.0, 2.518, -3.561], [-5.036, 2.518, -3.561], [-5.036, 5.036, -3.561], [0.0, 5.036, -3.561], [-2.518, 2.518, -3.561], [-2.518, 5.036, -3.561], [0.0, 1.259, -2.67], [0.0, 3.777, -2.67], [-5.036, 3.777, -2.67], [-5.036, 6.294, -2.67], [-2.518, 1.259, -2.67], [-2.518, 3.777, -2.67], [-2.518, 6.294, -2.67], [-3.777, 6.294, -1.78], [-6.294, 3.777, -1.78], [-3.777, 1.259, -1.78], [-3.777, 3.777, -1.78], [1.259, 3.777, -1.78], [-1.259, 1.259, -1.78], [-1.259, 3.777, -1.78], [-6.294, 2.518, -0.89], [1.259, 2.518, -0.89], [-3.777, 2.518, -0.89], [-3.777, 5.036, -0.89], [1.259, 5.036, -0.89], [-1.259, 2.518, -0.89], [-1.259, 5.036, -0.89], [-2.518, 5.036, 0.0], [-5.036, 2.518, 0.0], [0.0, 5.036, 0.0], [-2.518, 2.518, 0.0], [-5.036, 5.036, 0.0], [0.0, 0.0, 0.0], [0.0, 2.518, 0.0], [-2.518, 6.294, 0.89], [-5.036, 3.777, 0.89], [-2.518, 1.259, 0.89], [-2.518, 3.777, 0.89], [-5.036, 6.294, 0.89], [0.0, 1.259, 0.89], [0.0, 3.777, 0.89], [-1.259, 3.777, 1.78], [-3.777, 1.259, 1.78], [1.259, 3.777, 1.78], [-1.259, 1.259, 1.78], [-3.777, 3.777, 1.78], [-3.777, 6.294, 1.78], [-6.294, 3.777, 1.78], [-1.259, 5.036, 2.67], [-3.777, 2.518, 2.67], [1.259, 5.036, 2.67], [-1.259, 2.518, 2.67], [-3.777, 5.036, 2.67], [-6.294, 2.518, 2.67], [1.259, 2.518, 2.67], [0.0, 2.518, 3.561], [0.0, 5.036, 3.561], [-5.036, 5.036, 3.561], [0.0, 0.0, 3.561], [-2.518, 2.518, 3.561], [-2.518, 5.036, 3.561], [-5.036, 2.518, 3.561], [-0.001, 3.775, 4.448], [-5.031, 6.305, 4.448], [-5.038, 3.767, 4.449], [-2.512, 6.295, 4.454], [-2.518, 3.778, 4.448], [-0.009, 1.257, 4.45], [-2.513, 1.259, 4.45], [-1.257, 3.776, 5.336], [-3.768, 6.301, 5.332], [-3.78, 3.772, 5.343], [-1.269, 1.262, 5.355], [1.259, 3.784, 5.339], [-6.304, 3.767, 5.329], [-3.762, 1.268, 5.342], [-3.769, 5.044, 6.193], [1.247, 2.512, 6.183], [-1.232, 5.042, 6.213], [-1.287, 2.521, 6.226], [-6.296, 2.518, 6.232], [-3.783, 2.518, 6.253], [1.262, 5.036, 6.257], [-2.454, 5.061, 7.075], [-5.04, 5.034, 7.071], [-0.063, 2.492, 7.077], [-5.044, 2.526, 7.173], [-5.029, 7.542, 7.174], [0.012, 5.007, 7.191], [-2.54, 2.548, 7.193], [-2.57, 6.265, 7.949], [0.047, 1.285, 7.949], [-2.556, 3.882, 7.967], [0.018, 3.672, 7.968], [-5.053, 3.876, 8.036], [-5.029, 6.194, 8.035], [-2.523, 1.259, 8.081], [-3.721, 5.925, 8.865], [-6.36, 4.145, 8.866], [1.111, 3.268, 8.903], [-3.641, 4.283, 8.907], [-2.521, 1.264, 9.475], [-4.589, 2.465, 9.781], [2.053, 5.089, 9.778], [-1.274, 3.755, 9.827], [-3.482, 5.344, 11.284], [0.952, 2.202, 11.289], [-2.527, 1.25, 11.539], [-4.779, 3.585, 12.048], [-5.302, 6.474, 12.049], [-0.485, 0.343, 12.081], [-4.558, 2.164, 12.082], [-1.451, 4.461, 12.097], [-1.078, 3.074, 12.101], [-1.756, 5.837, 13.562], [-0.769, 1.706, 13.561], [-5.036, 5.031, 13.545], [-2.959, 3.339, 13.581], [0.426, 4.201, 13.582], [-6.301, 2.512, 13.563], [-4.496, 2.216, 15.037], [-1.121, 3.062, 15.033], [-5.327, 6.417, 15.037], [-1.407, 4.478, 15.033], [-0.549, 0.288, 15.038], [-4.753, 3.64, 15.038], [-3.37, 5.447, 15.815], [-2.525, 1.251, 15.798], [0.839, 2.09, 15.814], [-1.266, 3.769, 17.275], [2.085, 4.607, 17.285], [-4.618, 2.931, 17.285], [-3.23, 4.739, 18.053], [0.128, 5.58, 18.051], [-6.584, 3.904, 18.052], [-2.655, 1.96, 18.05], [0.703, 2.801, 18.053], [-3.497, 6.154, 18.052], [-2.928, 3.347, 19.535], [0.404, 4.195, 19.536], [-6.297, 2.514, 19.501], [-1.682, 5.844, 19.526], [-0.851, 1.696, 19.526], [-5.041, 5.029, 19.554]]}, "structure_relaxed_in_r2scan": {"lattice_angstrom": [[2.518, 5.035, 0.0], [-7.553, 2.518, 0.0], [-3.781, -1.262, 32.215]], "species": ["C", "C", "C", "C", "C", "C", "Sc", "Sc", "Sc", "Sc", "Sc", "Sc", "C", "C", "C", "C", "C", "C", "C", "C", "C", "C", "C", "C", "C", "C", "C", "C", "C", "C", "C", "C", "C", "C", "C", "C", "C", "C", "C", "C", "C", "C", "C", "C", "C", "C", "C", "C", "C", "C", "C", "C", "C", "C", "C", "C", "C", "C", "C", "C", "C", "C", "C", "C", "C", "C", "C", "C", "C", "C", "C", "C", "C", "C", "C", "C", "C", "C", "C", "C", "C", "C", "C", "C", "C", "C", "C", "C", "C", "C", "C", "C", "C", "C", "C", "C", "C", "C", "C", "C", "C", "C", "C", "C", "C", "C", "C", "C", "C", "C", "C", "C", "C", "C", "C", "C", "C", "C", "C", "C", "C", "C", "C", "C", "C", "C", "C", "C", "C", "C", "C", "C", "C", "C", "C", "C", "C", "C", "C", "C", "C", "C", "C", "C", "C", "C", "C", "C", "C", "Sc", "Sc", "Sc", "Sc", "Sc", "Sc", "C", "C", "C", "C", "C", "C", "Co", "Co", "Co", "Sc", "Sc", "Sc", "C", "C", "C", "C", "C", "C", "Sc", "Sc", "Sc", "Sc", "Sc", "Sc", "C", "C", "C", "C", "C", "C", "Co", "Co", "Co", "Sc", "Sc", "Sc"], "cartesian_positions_angstrom": [[-1.948, 0.928, -11.22], [-3.082, 6.62, -11.22], [-2.744, 5.181, -11.21], [-2.286, 2.366, -11.21], [-6.135, 4.325, -11.174], [1.106, 3.223, -11.174], [-4.128, 3.512, -10.386], [-0.901, 4.037, -10.386], [2.521, 5.032, -10.188], [-2.305, 1.454, -9.101], [-2.724, 6.095, -9.101], [-6.292, 5.032, -8.902], [1.303, 4.93, -8.085], [-6.332, 2.618, -8.084], [-1.13, 3.008, -8.009], [-3.896, 4.54, -8.012], [-3.823, 2.901, -7.988], [-1.209, 4.647, -7.988], [-5.033, 7.552, -7.206], [0.053, 4.99, -7.159], [-5.082, 2.559, -7.155], [-2.529, 2.615, -7.135], [-2.503, 4.933, -7.134], [-4.996, 4.948, -7.039], [-0.028, 2.599, -7.038], [-2.512, 1.267, -6.296], [-2.513, 6.28, -6.295], [-5.003, 6.268, -6.266], [-0.025, 1.28, -6.266], [0.056, 3.79, -6.177], [-5.086, 3.759, -6.174], [-2.516, 3.773, -6.172], [-3.771, 1.257, -5.383], [-3.761, 6.288, -5.364], [-1.265, 1.265, -5.364], [1.293, 3.782, -5.329], [-6.324, 3.776, -5.326], [-1.243, 3.788, -5.308], [-3.787, 3.761, -5.305], [-3.776, 5.035, -4.45], [1.268, 5.042, -4.457], [-3.78, 2.506, -4.453], [-1.256, 5.042, -4.453], [-6.304, 2.513, -4.458], [-1.259, 2.517, -4.449], [-6.294, 5.04, -4.443], [0.0, 0.0, -3.561], [0.0, 2.518, -3.561], [-5.036, 2.518, -3.561], [-5.036, 5.036, -3.561], [0.0, 5.036, -3.561], [-2.518, 2.518, -3.561], [-2.518, 5.036, -3.561], [0.0, 1.259, -2.67], [0.0, 3.777, -2.67], [-5.036, 3.777, -2.67], [-5.036, 6.294, -2.67], [-2.518, 1.259, -2.67], [-2.518, 3.777, -2.67], [-2.518, 6.294, -2.67], [-3.777, 6.294, -1.78], [-6.294, 3.777, -1.78], [-3.777, 1.259, -1.78], [-3.777, 3.777, -1.78], [1.259, 3.777, -1.78], [-1.259, 1.259, -1.78], [-1.259, 3.777, -1.78], [-6.294, 2.518, -0.89], [1.259, 2.518, -0.89], [-3.777, 2.518, -0.89], [-3.777, 5.036, -0.89], [1.259, 5.036, -0.89], [-1.259, 2.518, -0.89], [-1.259, 5.036, -0.89], [-2.518, 5.036, 0.0], [-5.036, 2.518, 0.0], [0.0, 5.036, 0.0], [-2.518, 2.518, 0.0], [-5.036, 5.036, 0.0], [0.0, 0.0, 0.0], [0.0, 2.518, 0.0], [-2.518, 6.294, 0.89], [-5.036, 3.777, 0.89], [-2.518, 1.259, 0.89], [-2.518, 3.777, 0.89], [-5.036, 6.294, 0.89], [0.0, 1.259, 0.89], [0.0, 3.777, 0.89], [-1.259, 3.777, 1.78], [-3.777, 1.259, 1.78], [1.259, 3.777, 1.78], [-1.259, 1.259, 1.78], [-3.777, 3.777, 1.78], [-3.777, 6.294, 1.78], [-6.294, 3.777, 1.78], [-1.259, 5.036, 2.67], [-3.777, 2.518, 2.67], [1.259, 5.036, 2.67], [-1.259, 2.518, 2.67], [-3.777, 5.036, 2.67], [-6.294, 2.518, 2.67], [1.259, 2.518, 2.67], [0.0, 2.518, 3.561], [0.0, 5.036, 3.561], [-5.036, 5.036, 3.561], [0.0, 0.0, 3.561], [-2.518, 2.518, 3.561], [-2.518, 5.036, 3.561], [-5.036, 2.518, 3.561], [-0.002, 3.776, 4.446], [-5.033, 6.302, 4.448], [-5.038, 3.77, 4.448], [-2.511, 6.298, 4.451], [-2.521, 3.776, 4.445], [-0.007, 1.254, 4.452], [-2.513, 1.258, 4.452], [-1.261, 3.774, 5.337], [-3.769, 6.303, 5.339], [-3.778, 3.772, 5.343], [-1.269, 1.253, 5.354], [1.257, 3.779, 5.339], [-6.301, 3.772, 5.337], [-3.762, 1.266, 5.35], [-3.77, 5.04, 6.194], [1.245, 2.514, 6.193], [-1.232, 5.037, 6.217], [-1.29, 2.513, 6.223], [-6.297, 2.521, 6.249], [-3.791, 2.522, 6.26], [1.27, 5.029, 6.257], [-2.464, 5.054, 7.068], [-5.04, 5.033, 7.075], [-0.056, 2.496, 7.073], [-5.05, 2.522, 7.18], [-5.026, 7.544, 7.18], [0.014, 5.013, 7.189], [-2.537, 2.541, 7.193], [-2.55, 6.258, 7.964], [0.032, 1.29, 7.964], [-2.537, 3.872, 7.962], [0.014, 3.683, 7.962], [-5.045, 3.87, 8.041], [-5.027, 6.195, 8.043], [-2.518, 1.259, 8.07], [-3.713, 5.911, 8.891], [-6.358, 4.157, 8.89], [1.124, 3.266, 8.919], [-3.646, 4.285, 8.92], [-2.516, 1.261, 9.486], [-4.564, 2.434, 9.809], [2.044, 5.114, 9.808], [-1.264, 3.765, 9.862], [-3.49, 5.316, 11.3], [0.97, 2.229, 11.301], [-2.52, 1.252, 11.55], [-4.797, 3.591, 12.107], [-5.276, 6.469, 12.108], [-0.517, 0.326, 12.138], [-4.521, 2.18, 12.138], [-1.45, 4.464, 12.157], [-1.07, 3.076, 12.158], [-1.741, 5.852, 13.613], [-0.781, 1.69, 13.614], [-5.036, 5.03, 13.596], [-2.942, 3.341, 13.625], [0.421, 4.201, 13.626], [-6.296, 2.513, 13.59], [-4.49, 2.213, 15.074], [-1.11, 3.061, 15.084], [-5.318, 6.425, 15.074], [-1.411, 4.48, 15.084], [-0.549, 0.294, 15.074], [-4.757, 3.635, 15.073], [-3.37, 5.446, 15.859], [-2.52, 1.253, 15.848], [0.849, 2.097, 15.859], [-1.261, 3.771, 17.313], [2.098, 4.618, 17.324], [-4.619, 2.925, 17.324], [-3.222, 4.734, 18.1], [0.141, 5.585, 18.096], [-6.581, 3.91, 18.096], [-2.663, 1.958, 18.096], [0.7, 2.809, 18.1], [-3.494, 6.15, 18.096], [-2.954, 3.339, 19.568], [0.432, 4.203, 19.568], [-6.296, 2.512, 19.551], [-1.674, 5.827, 19.591], [-0.847, 1.715, 19.59], [-5.037, 5.03, 19.595]]}}], "notes_on_the_results": {"notes": ["the search could add or remove atoms at the chemical potentials given, as if from a reservoir, and the interface energy includes what that gained; had the two crystals been their only source, with pure elements left over, the same cells would give 4.16 J/m², or less if those elements reacted in turn"]}, "run_times": ["structure search with the learned potential PET-MAD (191 atoms): 1,394 s on 16 vCPUs (AMD EPYC).", "r²SCAN relaxation in our DFT code (191 atoms): 309 s on 16 vCPUs (AMD EPYC).", "r²SCAN single point in our DFT code (191 atoms): 678 s on 16 vCPUs (AMD EPYC)."]}